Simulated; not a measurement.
{"title": "A matched pair for the selective deposition of Ru: Ru(EtCp)₂, with EtOH as the inhibitor, on oxidised Mo and on SiOCH", "precursor": "Ru(EtCp)₂ [bis(ethylcyclopentadienyl)ruthenium]", "inhibitor": "EtOH [ethanol]", "co-reactant": "H₂ [hydrogen]", "series": ["Selective deposition: Ru(EtCp)₂ [bis(ethylcyclopentadienyl)ruthenium], after EtOH [ethanol], on two surfaces. The first is each member in turn, and the second is methylated amorphous SiO₂ (a model of SiOCH), with 2.8 Si–CH₃ and 1.4 OH per nm²", "Selective deposition: Ru(EtCp)₂ [bis(ethylcyclopentadienyl)ruthenium], after each inhibitor, on two surfaces. The first is amorphous MoO₃ with 4.1 OH per nm² (a model of molybdenum's native oxide), and the second is methylated amorphous SiO₂ (a model of SiOCH), with 2.8 Si–CH₃ and 1.4 OH per nm²"], "method": "Plane-wave PAW DFT, on periodic slabs. Learned potentials quenched any glass and proposed the poses and paths, and r²SCAN+rVV10 refined the lowest, so it gives the structures, bond lengths and charges. The other functionals' energies are single points on those structures, with hybrids only where the slab has a gap. A lower pose or path may exist, and only a few sorts of first reaction were searched. On a layer those were up to three sorts at what is left of the surface, and one attack on the inhibitor.", "known_errors": "Such calculations failed our test of whether they predict a measured selectivity. A kinetic rule, which we fixed beforehand, turned their energies into a call of growth on one surface, on the other, or with no selectivity. It was right for 22 of 50 published cases (44%), where always saying “no selectivity” is right for 25. Of the 25 selective cases it got 6 and had 3 backwards, and it called 9 of the other 25 selective. Where all the functionals agreed it was right for 19 of 38. On 24 further cases it got 11, as does that same guess. This tests the slabs, the energies and that rule together, and says nothing of any one energy's accuracy. The simpler comparisons of rates that are given here weren't tested themselves, and neither they nor the methods' agreement should be read as a forecast of whether or where a film grows. Each surface is one small, ideal patch, which is taken to stay as it is. A rate is that of the most reactive site that was found, however scarce, so a face with few such sites can seem as reactive as one with many. Steps, grain boundaries, dirt, later reactions, the precursor's decomposition in the gas and the growth of nuclei are left out, so a ratio of first steps' rates isn't a film's selectivity. This method's transition states missed our check against measurements: r²SCAN+rVV10 put 18 of 19, mostly of small molecules on silicon and metals, lower against the gas than experiments do, and was off by 0.38 eV on average (76% of their mean size, or 3.7 decades in a rate at 250 °C), and rev-vdW-DF2 by 0.30 eV (59%). A second check judged r²SCAN+rVV10's mean errors by pass marks that we fixed beforehand. Its measurements are mostly of small molecules, and its desorptions mostly of weakly bound ones, near 200 K. The 55 free-energy barriers to desorption from metals were 22% off, mostly too high, which passes, but is no better than guessing one value for all (rev-vdW-DF2 was 30% off, mostly too low, and misses). Without Au and Ag r²SCAN+rVV10's error is 32%, which would miss. The 31 on bare oxides and graphite were 18% off, which passes (rev-vdW-DF2 was 29% off, and misses). The 20 prefactors of desorption were 1.5 decades off, mostly too high, which only just passes, but is no better than guessing one value for all. The 16 free-energy barriers to a first reaction on metals were 26% off, mostly too low, which misses (rev-vdW-DF2 was 26% off, mostly too low, and misses). The 14 free-energy barriers to a layer's decomposition on metals were 51% off, mostly too high, which misses, and is no better than guessing one value for all (rev-vdW-DF2 was 50% off, and misses). The worst was four times too high, in a perfect layer that left its fragments no free site, and 3 more layers gave no value. The 10 chances that a precursor reacts at a collision were 4.2 decades off, too high in 8, which misses, and is no better than guessing one value for all (rev-vdW-DF2 was 4.0 decades off, too high in 8, and misses). About half of those references are our estimates from the dose that saturates a face, whereas the calculation is for its best site. The 12 chances that H₂ or CH₄ reacts at a collision with a metal were 1.6 decades off, too high in 12, which passes (rev-vdW-DF2 was 1.0 decades off, too high in 10, and passes). The 43 full layers' densities were 27% off, which misses. On metals the outcome was right for 42 of 43 molecules that react on heating, and 18 of 27 that leave whole, which misses. Another 5 of its slowest cases hadn't ended. No rate was checked for a precursor of Mo, Ru or Hf, on a native oxide, or for any precursor on a layer. The SiOCH slab may not be in its lowest form. ", "definitions": "Energies are electronic ones, in eV, with no zero-point term. A binding energy, a top and a reaction energy count from the surface and the molecule apart, and are negative where they lie lower. A reaction's top is its highest saddle, or what stands in for one, and its products may lie higher still. Its barrier is that top above the whole molecule's bound state, as it's given. No barrier was searched between that state and the gas or a path's start, so the desorption barrier is taken as the binding's size. A reaction's values are those of the site where its path was followed, and its product may lie lower at another. A table of the fastest reaction's rates takes each method's own fastest at each temperature. But on a layer each reaction's way in from the gas was followed too, and gives the top where it's the harder step. A layer's loss counts from the intact layer, with any co-reactant apart. It's that of one of the better-held molecules, so a weaker one may go sooner, and the last ones later. A method that has no value for it is given r²SCAN+rVV10's in the fates. Those and the uptakes are a freshly dosed layer's, before any co-reactant. A star marks what is bound to the surface, and ·H a molecule or ligand that has taken up a hydrogen.", "rates": {"about": "Rates are by transition-state theory, from each named method's energies on r²SCAN+rVV10's structures, with a value for each temperature. The spread is the range of the methods' logarithms. rev-vdW-DF2 and optB88-vdW are close kin, so their agreement shows little. Gases are ideal, with their translation, rigid rotation, symmetry number and spin. Calculated vibrations are r²SCAN+rVV10's harmonic ones, of the whole molecule and of the surface's light atoms that it engages. A small imaginary one counts as real, and any under 50 cm⁻¹ is raised to that. Estimated vibrations come from a rule of ours, which turns a gas's rigid motions into soft vibrations and is fitted to calculated ones, so their prefactors are only typical ones. On 919 calculated states, most of them outside that fit, it misses the free energy's thermal part by 12% on average (about 13-fold in a rate at 280 °C), and by far more with bulky ligands, so it's shifted to match a like calculated state where there is one. For a bulky precursor that is bonded or reacting on an insulator's layer, that shift instead comes from fits of ours to how tightly its structure is held, made on about 4,000 calculated states. With each face left out in turn, they miss those states' thermal part by 5% on average (about threefold in a rate at 250 °C). They're less sure in the most crowded states, and at a top that is no saddle. Every site is taken to cover 0.2 nm², to match the calculated one, to ignore its neighbours and to trap each molecule that strikes it while it's empty. Desorption follows from that by detailed balance. “At once” marks a constant over kT/h, about 10¹³ s⁻¹, where this theory fails and no spread is given. A reaction's rate is how fast an unreacted site is converted for good, if that were its only reaction. A product can fall back until its by-product leaves, or until a further step uses it up, which is assumed to take a second. Only the time that a site spends unreacted is counted, so a rate can exceed that step's. A layer's group that leaves as a molecule counts as lost only once it's in the gas. The rate includes the wait for a molecule, so it can't exceed the collisions, and methods that all reach that limit may still differ on the barrier. Tunnelling, other conformers and a weakly bound molecule's free gliding are left out, so the spread isn't the whole error. These are single steps on an ideal face, and not rates of growth.", "celsius": [150, 250, 350], "pressures_Pa": {"precursor": 10, "inhibitor": 100, "co-reactant": 100}}, "surfaces": {"oxidised Mo": {"is": "amorphous MoO₃ with 4.1 OH per nm² (a model of molybdenum's native oxide)", "note": "This is one patch of 1.5 nm² of one glass, whose sites differ from each other and from other patches'. It has a hollow about 5 Å deep. All of its Mo is Mo(VI), where a real native oxide has lower oxides and the metal beneath it, which can take or give electrons.", "slab's_band_edges_from_the_vacuum_eV": {"r²SCAN+rVV10": {"highest_filled": -8.36, "lowest_empty": -6.07}, "HSE06-D3(BJ)": {"highest_filled": -9.15, "lowest_empty": -5.84}}}, "SiOCH": {"is": "methylated amorphous SiO₂ (a model of SiOCH), with 2.8 Si–CH₃ and 1.4 OH per nm²", "note": "This is one patch of 1.5 nm² of one glass, whose sites differ from each other and from other patches'. It has strained small rings, and hollows about 5 Å deep. Its methyls are all on top, where a real low-k film also has them inside, and often pores.", "slab's_band_edges_from_the_vacuum_eV": {"r²SCAN+rVV10": {"highest_filled": -7.73, "lowest_empty": -1.43}, "HSE06-D3(BJ)": {"highest_filled": -8.57, "lowest_empty": -1.24}}}}, "precursor_on_the_clean_surfaces": {"oxidised Mo": {"cell": "1.46 nm², 105 atoms before the gas, 1×1 k-points and 540 eV", "doubts": ["Some of these results are doubtful; see the notes after them."], "whole_molecule": {"held_by": "its charge, as an ion, with no bond or hydrogen bond, going by distances", "shortest_distances_Å": {"its H to the face's Mo": 3.08}, "bader_charge_of_the_bound_molecule_e": 0.97, "binding_energy_eV": {"r²SCAN+rVV10": -1.49, "rev-vdW-DF2": -1.18, "optB88-vdW": -1.64, "HSE06-D3(BJ)": -1.62, "spread": "0.46 eV (31%)"}, "vibrations": "calculated", "desorption": {"log10_prefactor_per_second_at_250_C": 16.7, "log10_rate_constant_per_second": {"r²SCAN+rVV10": [0.5, 3.7, 5.7], "rev-vdW-DF2": [4.2, 6.6, 8.2], "optB88-vdW": [-1.2, 4.5], "HSE06-D3(BJ)": [-1.1, 2.4, 4.6]}}}, "fastest_reaction_by_r²SCAN+rVV10_at_250_C": {"equation": "O–H* + Ru(EtCp)₂ → O–Ru(EtCp)* + EtCpH", "sort": "exchange of its EtCp with the face's O–H", "lengths_at_its_top_Å": {"O–H, parting": 2.06, "H–C, forming": 1.11, "Ru–O, forming": 2.85}, "reaction_energy_with_the_by_product_in_the_gas_eV": {"r²SCAN+rVV10": 0.47, "rev-vdW-DF2": 0.59, "optB88-vdW": 0.31, "HSE06-D3(BJ)": 0.58, "spread": "0.28 eV (60%)"}, "desorption_barrier_of_the_by_product_eV": {"r²SCAN+rVV10": 1.32, "rev-vdW-DF2": 1.26, "optB88-vdW": 1.45, "HSE06-D3(BJ)": 1.18, "spread": "0.27 eV (20%)"}, "vibrations": "calculated", "log10_prefactor_per_second_at_250_C": 11.7}, "note_on_the_rates": "They take the molecule to wait as the bound ion, whose coverage isn't known. An empty site's rate, which is an upper limit, has a log10 of -0.9 at 250 °C in r²SCAN+rVV10.", "other_reactions": [{"equation": "Ru(EtCp)₂ → C₁₄H₁₇Ru* + H*, by C–H scission", "doubts": ["Some of these results are doubtful; see the notes after them."], "r²SCAN+rVV10": {"reaction_energy_eV": -1.27}, "notes_on_the_results": {"doubts": ["Another proposed path, which might be lower, came to nothing in DFT."]}}], "notes_on_the_results": {"doubts": ["In r²SCAN+rVV10 both the bound molecule and the face have gained spin, so an electron has probably moved between them, and the binding includes that.", "The bound molecule is an ion, with a Bader charge of +1.0 e and no bond to the face.", "D3's coefficients for Mo switch near these structures, by a step of about 0.18 eV for each such atom, so HSE06-D3(BJ)'s values are less sure.", "The program warned of the electronic state or energy of the bound molecule (changed order)."]}}, "SiOCH": {"whole_molecule": {"held_by": "no bond or hydrogen bond, going by distances", "shortest_distances_Å": {"its C to the face's H": 2.1}, "bader_charge_of_the_bound_molecule_e": 0.03, "binding_energy_eV": {"r²SCAN+rVV10": -0.84, "rev-vdW-DF2": -0.77, "optB88-vdW": -1.1, "HSE06-D3(BJ)": -0.97, "ωB97M-V": -0.9, "spread": "0.33 eV (39%)"}, "vibrations": "calculated", "desorption": {"log10_prefactor_per_second_at_250_C": 17.3, "log10_rate_constant_per_second": {"r²SCAN+rVV10": [8.6, 10.3, 11.4], "rev-vdW-DF2": [9.3, 10.9, 11.9], "optB88-vdW": [5.5, 7.8, 9.3], "HSE06-D3(BJ)": [7.0, 9.0, 10.3], "ωB97M-V": [7.8, 9.6, 10.8], "spread": [3.8, 3.1, 2.6]}}}, "fastest_reaction_by_r²SCAN+rVV10_at_250_C": {"equation": "O–H* + Ru(EtCp)₂ → O–Ru(EtCp)* + EtCpH", "doubts": ["Some of these results are doubtful; see the notes after them."], "sort": "exchange of its EtCp with the face's O–H", "lengths_at_its_top_Å": {"O–H, parting": 1.24, "H–C, forming": 1.35, "Ru–O, forming": 2.17}, "reaction_energy_with_the_by_product_in_the_gas_eV": {"r²SCAN+rVV10": 1.98, "rev-vdW-DF2": 1.89, "optB88-vdW": 1.57, "HSE06-D3(BJ)": 1.96, "ωB97M-V": 2.02, "spread": "0.45 eV (23%)"}, "desorption_barrier_of_the_by_product_eV": {"r²SCAN+rVV10": 1.73, "rev-vdW-DF2": 1.62, "optB88-vdW": 1.71, "HSE06-D3(BJ)": 1.57, "ωB97M-V": 1.57, "spread": "0.16 eV (9%)"}, "vibrations": "calculated", "log10_prefactor_per_second_at_250_C": 12.2, "notes_on_the_results": {"doubts": ["A stretch of its way has no located saddle, and a higher one may lie there."]}}}}, "inhibitor_on_the_clean_surfaces": {"oxidised Mo": {"cell": "1.46 nm², 105 atoms before the gas, 1×1 k-points and 540 eV", "doubts": ["Some of these results are doubtful; see the notes after them."], "whole_molecule": {"held_by": "2 hydrogen bonds between its O and the face's H and 1 hydrogen bond between its H and the face's O", "shortest_distances_Å": {"its O to the face's H": 1.65, "its H to the face's O": 1.81}, "bader_charge_of_the_bound_molecule_e": 0.07, "binding_energy_eV": {"r²SCAN+rVV10": -1.16, "rev-vdW-DF2": -1.1, "optB88-vdW": -1.2, "HSE06-D3(BJ)": -1.07, "ωB97M-V": -1.02, "spread": "0.18 eV (16%)"}, "vibrations": "calculated", "desorption": {"log10_prefactor_per_second_at_250_C": 17.1, "log10_rate_constant_per_second": {"r²SCAN+rVV10": [4.5, 6.9, 8.5], "rev-vdW-DF2": [5.3, 7.5, 9.1], "optB88-vdW": [4.0, 6.5, 8.2], "HSE06-D3(BJ)": [5.6, 7.8, 9.3], "ωB97M-V": [6.2, 8.3, 9.7], "spread": [1.5]}}}, "fastest_reaction_by_r²SCAN+rVV10_at_250_C": {"equation": "OH* + EtOH → OEt* + H₂O", "sort": "condensation of its O–H with the face's O–H group", "lengths_at_its_top_Å": {"O–H, parting": 1.3, "H–O, forming": 1.12, "Mo–O, forming": 1.97}, "vibrations": "calculated", "log10_prefactor_per_second_at_250_C": 12.6}, "other_reactions": [{"equation": "EtOH → OEt* + H*, by O–H scission", "doubts": ["Some of these results are doubtful; see the notes after them."], "notes_on_the_results": {"doubts": ["At 250 °C its product mostly falls back.", "Another proposed path, which might be lower, came to nothing in DFT."]}}], "notes_on_the_results": {"doubts": ["D3's coefficients for Mo switch near these structures, by a step of about 0.17 eV for each such atom, so HSE06-D3(BJ)'s values are less sure."]}}, "SiOCH": {"whole_molecule": {"held_by": "1 hydrogen bond between its O and the face's H and 1 hydrogen bond between its H and the face's O", "shortest_distances_Å": {"its O to the face's H": 1.7, "its H to the face's O": 2.17}, "bader_charge_of_the_bound_molecule_e": 0.03, "binding_energy_eV": {"r²SCAN+rVV10": -0.77, "rev-vdW-DF2": -0.73, "optB88-vdW": -0.86, "HSE06-D3(BJ)": -0.78, "ωB97M-V": -0.77, "spread": "0.13 eV (17%)"}, "vibrations": "calculated", "desorption": {"log10_prefactor_per_second_at_250_C": 16.5, "log10_rate_constant_per_second": {"r²SCAN+rVV10": [8.6, 10.2, 11.2], "rev-vdW-DF2": [9.2, 10.6, 11.5], "optB88-vdW": [7.6, 9.3, 10.4], "HSE06-D3(BJ)": [8.6, 10.1, 11.1], "ωB97M-V": [8.6, 10.2, 11.2], "spread": [1.6, 1.3, 1.1]}}}, "fastest_reaction_by_r²SCAN+rVV10_at_250_C": {"equation": "OH* + EtOH → OEt* + H₂O", "sort": "condensation of its O–H with the face's O–H group", "lengths_at_its_top_Å": {"O–H, parting": 1.13, "Si–O, parting": 1.86, "H–O, forming": 1.32, "Si–O, forming": 1.79}, "desorption_barrier_of_the_by_product_eV": {"r²SCAN+rVV10": 0.34, "rev-vdW-DF2": 0.3, "optB88-vdW": 0.35, "HSE06-D3(BJ)": 0.31, "ωB97M-V": 0.31, "spread": "0.05 eV (15%)"}, "vibrations": "calculated and estimated", "log10_prefactor_per_second_at_250_C": 11.6}, "other_reactions": [{"equation": "EtOH → OEt* + H*, by O–H scission, opening one of the face's Si–O bonds", "notes_on_the_results": {"doubts": ["At 250 °C its product mostly falls back."]}}]}}, "inhibitor_layers": {"oxidised Mo": {"form": "a layer of C₂H₅O from EtOH, held by O–Mo bonds, in place of some of the face's OH (EtOH + OH* → C₂H₅O* + H₂O)", "doubts": ["Some of these results are doubtful; see the notes after them."], "molecules_in_the_cell": 5, "molecules_per_nm2": 3.4, "bonds_to_the_face": {"O–Mo": {"for_each_molecule": 1.2, "mean_Å": 1.92}}, "share_of_the_face_hidden_from_above": 0.58, "widest_opening_from_above_Å": 3.5, "widest_opening_with_one_missing_Å": 5.2, "face's_protons_left_in_the_cell": {"O–H": 1}, "energy_of_adding_the_first_eV": {"r²SCAN+rVV10": -0.36, "rev-vdW-DF2": -0.35, "optB88-vdW": -0.41, "HSE06-D3(BJ)": -0.39, "ωB97M-V": -0.34, "spread": "0.07 eV (19%)"}, "loss_by_heat": {"equation": "C₂H₅O* → C₂H₄O + H*", "doubts": ["Some of these results are doubtful; see the notes after them."], "reaction_energy_with_the_by_product_in_the_gas_eV": {"r²SCAN+rVV10": 1.26, "rev-vdW-DF2": 1.47, "optB88-vdW": 1.59, "HSE06-D3(BJ)": 0.96, "spread": "0.63 eV (50%)"}, "vibrations": "calculated and estimated", "log10_rate_per_molecule_per_second": {"r²SCAN+rVV10": [-0.4, 4.1], "rev-vdW-DF2": [0.8, 3.2, 4.9], "optB88-vdW": [0.2, 2.9, 4.7], "HSE06-D3(BJ)": [-0.6, 2.1, 3.9]}, "notes_on_the_results": {"doubts": ["A constrained structure stands in for its transition state, so its rate is rough.", "D3's coefficients for Mo switch near these structures, by a step of about 0.17 eV for each such atom, so HSE06-D3(BJ)'s values are less sure.", "The layer is crowded, in that its weakest molecule gains 0.3 eV less than a lone one in r²SCAN+rVV10. Any one molecule's loss can relieve that, so a fast loss may only thin the layer."]}}, "loss_by_H₂": {"equation": "C₂H₅O* + H₂ → EtOH + H*", "doubts": ["Some of these results are doubtful; see the notes after them."], "reaction_energy_with_the_by_product_in_the_gas_eV": {"r²SCAN+rVV10": 1.77, "rev-vdW-DF2": 1.66, "optB88-vdW": 1.85, "HSE06-D3(BJ)": 1.57, "ωB97M-V": 1.84, "spread": "0.28 eV (16%)"}, "vibrations": "calculated", "log10_rate_per_molecule_per_second": {"r²SCAN+rVV10": [-14.3, -10.9, -8.6], "rev-vdW-DF2": [-14.7, -11.1, -8.8], "optB88-vdW": [-15.1, -11.4, -9.1], "HSE06-D3(BJ)": [-15.7, -12.1, -9.6], "ωB97M-V": [-16.4, -12.7, -10.1], "spread": [2.1, 1.5]}, "notes_on_the_results": {"doubts": ["D3's coefficients for Mo switch near these structures, by a step of about 0.17 eV for each such atom, so HSE06-D3(BJ)'s values are less sure.", "The layer is crowded, in that its weakest molecule gains 0.3 eV less than a lone one in r²SCAN+rVV10. Any one molecule's loss can relieve that, so a fast loss may only thin the layer."]}}, "notes_on_the_results": {"doubts": ["D3's coefficients for Mo switch near these structures, by a step of about 0.17 eV for each such atom, so HSE06-D3(BJ)'s values are less sure."]}}, "SiOCH": {"doubts": ["Some of these results are doubtful; see the notes after them."], "height_Å": 2.4, "bonds_to_the_face": {"O–Si": {"for_each_molecule": 1.0, "mean_Å": 1.63}}, "hydrogen_bonds": {"the face's O–H to its O": {"for_each_molecule": 0.4, "mean_Å": 1.77}}, "share_of_the_face_hidden_from_above": 0.6, "widest_opening_from_above_Å": 4.0, "widest_opening_with_one_missing_Å": 4.1, "face's_protons_left_in_the_cell": {"O–H": 7}, "energy_of_adding_the_first_eV": {"r²SCAN+rVV10": -1.29, "rev-vdW-DF2": -1.25, "optB88-vdW": -1.39, "HSE06-D3(BJ)": -1.29, "ωB97M-V": -1.29, "spread": "0.14 eV (11%)"}, "notes_on_the_results": {"doubts": ["By r²SCAN+rVV10 this form wouldn't be taken up in 100 s at 100 Pa and then stay for a second, between 100 and 300 °C, so the layer may not form.", "Its first molecule's energy is -1.29 eV in r²SCAN+rVV10, where the separate calculation of its reactions on the clean face gave -0.85, at another site or in another pose or cell."]}}}, "precursor_on_a_full_layer": {"oxidised Mo": {"note": "These take the layer as given, though r²SCAN+rVV10 doesn't show it to stay at 250 or 350 °C.", "cell": "1.46 nm², with 135 atoms in the slab and its layer, 1×1 k-points and a cutoff of 540 eV", "doubts": ["Some of these results are doubtful; see the notes after them."], "whole_molecule": {"held_by": "no bond or hydrogen bond, going by distances", "shortest_distances_Å": {"its H to the face's Mo": 2.98}, "height_of_its_Ru_above_the_undisturbed_layer's_highest_heavy_atom_Å": -0.5, "bader_charge_of_the_bound_molecule_e": 0.31, "binding_energy_eV": {"r²SCAN+rVV10": -1.06, "rev-vdW-DF2": -0.88, "optB88-vdW": -1.37, "HSE06-D3(BJ)": -0.97, "spread": "0.49 eV (46%)"}, "vibrations": "estimated", "desorption": {"log10_prefactor_per_second_at_250_C": 18.2, "log10_rate_constant_per_second": {"r²SCAN+rVV10": [7.0, 9.2, 10.6], "rev-vdW-DF2": [9.1, 10.9, 12.1], "optB88-vdW": [3.2, 6.1, 8.0], "HSE06-D3(BJ)": [8.0, 10.0, 11.3], "spread": [5.9, 4.8, 4.1]}}}, "other_reactions": [{"equation": "O–H* + Ru(EtCp)₂ → O–Ru(EtCp)* + EtCpH", "doubts": ["Some of these results are doubtful; see the notes after them."], "r²SCAN+rVV10": {"reaction_energy_with_the_by_product_in_the_gas_eV": 0.51}, "notes_on_the_results": {"doubts": ["Other bonds changed too, or an inhibitor was pushed up, and the energies include that."]}}], "notes_on_the_results": {"doubts": ["D3's coefficients for Mo switch near these structures, by a step of about 0.17 eV for each such atom, so HSE06-D3(BJ)'s values are less sure."]}}, "SiOCH": "It wasn't calculated, since this layer isn't shown to stay at any of these temperatures, by any of the methods."}, "precursor_on_a_layer_with_one_molecule_missing": {"oxidised Mo": {"note": "These take the layer as given, though r²SCAN+rVV10 doesn't show it to stay at 250 or 350 °C.", "cell": "1.46 nm², with 129 atoms in the slab and its layer, 1×1 k-points and a cutoff of 540 eV", "doubts": ["Some of these results are doubtful; see the notes after them."], "whole_molecule": {"held_by": "the charge that it has traded with the surface, with no bond or hydrogen bond, going by distances", "shortest_distances_Å": {"its Ru to the face's O": 2.99}, "height_of_its_Ru_above_the_undisturbed_layer's_highest_heavy_atom_Å": -0.9, "bader_charge_of_the_bound_molecule_e": 0.95, "binding_energy_eV": {"r²SCAN+rVV10": -1.24, "rev-vdW-DF2": -0.76, "optB88-vdW": -1.33, "HSE06-D3(BJ)": -1.28, "spread": "0.57 eV (46%)"}, "vibrations": "estimated", "desorption": {"log10_prefactor_per_second_at_250_C": 18.2, "log10_rate_constant_per_second": {"r²SCAN+rVV10": [4.8, 7.4, 9.1], "rev-vdW-DF2": [10.5, 12.0, 13.0], "optB88-vdW": [3.7, 6.5, 8.3], "HSE06-D3(BJ)": [4.3, 7.0, 8.8], "spread": [6.8, 5.5, 4.7]}}}, "other_reactions": [{"equation": "[C₂H₅O]* + Ru(EtCp)₂ → EtCp* + [C₂H₅O]Ru(EtCp), where the inhibitor's group is in square brackets", "r²SCAN+rVV10": {"reaction_energy_with_the_by_product_in_the_gas_eV": 2.3}, "notes_on_the_results": {"doubts": ["It rises to its products, with no saddle.", "In the learned potential its products didn't keep the equation's bonds while they lay together on the surface, so only their energy apart is given."]}}], "notes_on_the_results": {"doubts": ["The bound precursor is partly or wholly an ion, with no bond to the face or the layer. Such ions repel, so this binding holds only for about one to a cell, and doesn't show that they would fill the sites.", "D3's coefficients for Mo switch near these structures, by a step of about 0.17 eV for each such atom, so HSE06-D3(BJ)'s values are less sure."]}}, "SiOCH": "It wasn't calculated, since this layer isn't shown to stay at any of these temperatures, by any of the methods."}, "comparison": {"about": "These are calculated steps on ideal slabs, and no forecast of whether or where a film grows, even where the methods agree. A rule that we built on such steps called 22 of 50 published cases of selective deposition rightly (44%), where always saying “no selectivity” gets 25. What follows comes from the same states as the rates above. The precursor's uptake is how often an empty site gains it for at least a second. Where the bound molecule stays that long, every collision is assumed to count, less any that a calculated saddle before that state turns back. Otherwise it's the collisions times the chance of its likeliest reaction that leaves its central atom there. It has a range where a product can fall back or carry that atom off, or where the whole molecule, if it ignored its neighbours, would fill most sites but leaves within a second, as the further step that uses that state up takes a second or no time. Where r²SCAN+rVV10 has a by-product leave within that second, its calculated exit is the further step, and gives no range. By our own criterion the inhibitor stays where a lone molecule takes the layer's form within 100 s at 100 Pa, and then can't return to the gas within a second. A form that loses an H to a metal, or an acidic one to a bare metallic nitride's N or a metal's adsorbed O (whose hop to the metal is assumed), stays instead unless it's over 0.2 eV uphill in free energy, with that H adsorbed or gone as H₂ at 0.1 Pa, and always where we lack the H's energy. The layer is then taken to be complete, unless heat removes one of its molecules, or takes one over the top of a scission on a metal (other than a β hydrogen's), within a second, which may only thin it, and the precursor then has no rate. Nor has it where a form that wouldn't last crosses such a top, or loses one of two fragments other than H, sooner than it returns to the gas. Otherwise, where no form stays the surface is taken to be clean, though a few molecules may still break there, and where only another form does, whose layer wasn't calculated, the precursor has no rate. A layer is full by our own cut-off on what a further molecule gains, and a missing molecule's site is as it was before the inhibitor came. Further bonds, cross-links and reactions of a molecule's leftover ligands are left out, and only a few sorts of loss were searched. A form that has given off a by-product is assumed not to return, though on a hydroxylated oxide it might, by taking a neighbouring OH's proton.", "the_inhibitor's_fate": {"oxidised Mo": {"r²SCAN+rVV10": ["stays", "thins or decomposes", "thins or decomposes"], "rev-vdW-DF2": ["thins or decomposes", "thins or decomposes", "thins or decomposes"], "optB88-vdW": ["thins or decomposes", "thins or decomposes", "thins or decomposes"], "HSE06-D3(BJ)": ["stays", "thins or decomposes", "thins or decomposes"], "ωB97M-V": ["stays", "thins or decomposes", "thins or decomposes"]}, "SiOCH": {"r²SCAN+rVV10": ["has no known fate (its layer's energies and a lone molecule's disagree)", "has no known fate (its layer's energies and a lone molecule's disagree)", "doesn't stay"], "rev-vdW-DF2": ["doesn't stay by the paths that were found", "has no known fate (its layer's energies and a lone molecule's disagree)", "doesn't stay"], "optB88-vdW": ["has no known fate (its layer's energies and a lone molecule's disagree)", "has no known fate (its layer's energies and a lone molecule's disagree)", "doesn't stay"], "HSE06-D3(BJ)": ["has no known fate (its layer's energies and a lone molecule's disagree)", "has no known fate (its layer's energies and a lone molecule's disagree)", "doesn't stay"], "ωB97M-V": ["has no known fate (its layer's energies and a lone molecule's disagree)", "has no known fate (its layer's energies and a lone molecule's disagree)", "doesn't stay"]}}, "log10_of_the_precursor's_uptake_on_oxidised Mo_over_that_on_SiOCH": {"without the inhibitor": {"r²SCAN+rVV10": ["13.5 to 22.8", "13.6 to 18.6", 10.7], "rev-vdW-DF2": ["12.2 to 22.0", 11.4, 8.9], "optB88-vdW": ["14.4 to 18.1", "11.8 to 14.7", 9.2], "HSE06-D3(BJ)": ["19.5 to 22.8", "13.1 to 18.4", 10.6], "spread": [7.3, 7.2]}}, "at_250_C": {"the inhibitor": "By r²SCAN+rVV10, on oxidised Mo the inhibitor thins or decomposes, and on SiOCH it has no known fate (its layer's energies and a lone molecule's disagree). On oxidised Mo heat removes a better-held molecule of the layer in very roughly 10^-2 s (C₂H₅O* → C₂H₄O + H*, +1.3 eV), which may only thin it, as it's crowded. What that leaves can differ from the calculated gap. On SiOCH the inhibitor would react in about 10^4.2 s, so a longer dose or a slightly lower barrier would leave some of it. ", "without the inhibitor": "By r²SCAN+rVV10, on oxidised Mo the precursor is taken up by reacting (O–H* + Ru(EtCp)₂ → O–Ru(EtCp)* + EtCpH), at about 10^-1 s⁻¹, or at about 10^4 s⁻¹ if the whole molecule, which is held as an ion, perhaps only one to a cell, but leaves within a second, is used up at once. On SiOCH the precursor is taken up by reacting (O–H* + Ru(EtCp)₂ → O–Ru(EtCp)* + EtCpH), at under 10^-10 s⁻¹. On SiOCH part of that reaction's way has no calculated top, so the rate may be too high. Its calculated uptake is at least tenfold faster on oxidised Mo by all 4 methods."}}, "run_times": {"about": "Measured hours of all the calculations that this pair draws on, most of which other records share. A card is a GPU.", "programs": ["dft", "dft", "PET-MAD-S 1.6.0", "simple-dftd3 1.7"], "r²SCAN+rVV10": {"core_hours": 2562.11, "card_hours": 1.58}, "rev-vdW-DF2": {"core_hours": 71.65}, "optB88-vdW": {"core_hours": 77.6}, "HSE06-D3(BJ)": {"core_hours": 366.4, "card_hours": 0.17}, "ωB97M-V": {"core_hours": 305.31, "card_hours": 0.22}, "searches, and other runs": {"core_hours": 709.91, "card_hours": 0.37}}}